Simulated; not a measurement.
{"formula": "KCeS2", "space_group": "R-3m", "property": "Bader charges", "method": {"name": "r²SCAN+rVV10, with Bader's analysis of the density", "program": "our DFT code", "known_error": "In our tests on over 100 crystals, our DFT code's and VASP's mean charges of an element differed by 0.01 e in the median, and by about 0.3 e at most, in perchlorates, where our DFT code's match a calculation with all the electrons."}, "notes": ["A Bader charge is not an oxidation state: in a salt it's usually smaller, and in an alloy it also counts how the atoms share the space.", "Our own script averages the atoms' charges, and gives any maximum of the density on a bond between two like atoms of a non-metal or metalloid to those atoms.", "The remaining notes are on the crystal's structure and ground state.", "r²SCAN leaves the 4f electron of trivalent Ce at the Fermi level, which can make an insulator a metal. A partly filled 4f shell has several states in r²SCAN, and a calculation can end in one that is up to 0.1 eV per atom above the lowest.", "r²SCAN+rVV10 can choose the wrong magnetic order, or give one to a crystal that really has none."], "caution": "The crystal's structure or ground state is in some doubt; see the notes after the results.", "structure": {"cell": {"a": 4.219, "c": 21.747}, "sites": [["K", "3a", 0, 0, 0], ["Ce", "3b", 0, 0, 0.5], ["S", "6c", 0, 0, 0.2368]], "relaxed_in": "r²SCAN+rVV10", "starting_structure": "a calculated one from the Materials Project"}, "values": {"mean_charges_e": {"K": 0.81, "Ce": 1.88, "S": -1.34}, "mean_basin_volumes_Å3": {"K": 21.2, "Ce": 20.6, "S": 34.9}}, "ground_state": {"method": "r²SCAN+rVV10", "program": "our DFT code", "energy_above_hull_meV_per_atom": 0, "magnetic_order": "ferromagnetic", "kind_of_order_is_decided_in_this_method": false}, "notes_on_the_results": {"notes": ["The remaining notes are on the crystal's structure and ground state.", "The magnetic order is undecided, since the lowest states are too close to rank with confidence.", "The gap depends on the order: in r²SCAN+rVV10 and on the same k-points, another state, with opposed spins and no net moment, has a gap that is 0.07 eV wider.", "Beside the open 4f shell of trivalent Ce, the gap in r²SCAN+rVV10 usually opens at the 4f levels, and one of this size was typically a third of HSE06's in our tests."]}, "run_times": {"this_property": ["Our DFT code, r²SCAN+rVV10 single point with Bader charges (4 atoms, 512 k-points, spin-polarised): 34 s on 4 vCPUs (AMD EPYC)."]}}